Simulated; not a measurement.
{"formula": "Ba3Th2HfAs6", "space_group": "C2/m", "property": "orbital make-up of the electronic states", "method": {"name": "r²SCAN+rVV10, with Löwdin's projections of the states", "program": "our DFT code", "known_error": "In our tests on 61 crystals, our DFT code and VASP agreed within 0.05 eV on a centre and 1 point on a share nine times in ten, but another choice of orbitals often changes a share by 10 to 60% of itself, and typically moves a centre by 0.1 eV, or by 0.3 for an early metal's d and 0.7 for a metal's p."}, "notes": ["Our DFT code projects the states on free atoms' orbitals, made orthogonal by Löwdin's method, and our own script averages over energy, so counts and shares are approximate.", "A shell's centre is the mean energy of the middle 80% of its filled states, over all its element's atoms, and its marks are the means around their 10% and 90% points. Its count includes its share of the bonds, so a formally empty shell has one too.", "Energies are from the valence-band top, and states are counted down to −12 eV, or −17 for Ba 5p, Th 6d, Hf 5d, As 4s and As 4p. A shell may have gaps between its marks, so its centre is a mean and needn't be a level. Weight in a distant band can pull a mark far out, and the centre too.", "The shares of the highest filled and the lowest empty state are means over any states that are degenerate with them. Those within 0.3 eV can differ, since a flatter band nearby can outweigh that state.", "In reality the 5f states of Th are much changed by spin–orbit coupling and by correlation, which are left out, so their figures are only a rough guide.", "The rest of the states lies in shells that aren't named, such as most elements' outer s, or in no orbital, as between the atoms. Most metals' empty p shells aren't projected on, so their neighbours' counts and shares take in part of that weight.", "The empty d shell of Ba is projected on for the shares, and not for the counts.", "The d shells of Ba and Th are wide enough to take in part of the neighbours' states, so their weight in the filled states can be too high.", "The f shell of Th is empty in the free atom, so its count is mixed in from other states, and its weight in the filled states depends much on the projection.", "r²SCAN puts the empty f levels of Th too low, so their share of the lowest empty states can be too high.", "The remaining notes are on the crystal's structure and ground state.", "With spin–orbit coupling a gap in r²SCAN+rVV10 is usually too narrow, so it needn't be nearer the real one than the gap without."], "caution": "The crystal's structure or ground state is in some doubt; see the notes after the results.", "structure": {"cell": {"a": 7.445, "b": 12.899, "c": 7.867, "beta": 108.45}, "sites": [["Ba", "2a", 0, 0, 0], ["Ba", "4g", 0, 0.3309, 0], ["Th", "4h", 0, 0.1663, 0.5], ["Hf", "2d", 0, 0.5, 0.5], ["As", "4i", 0.2539, 0, 0.7091], ["As", "8j", 0.2271, 0.342, 0.7073]], "relaxed_in": "r²SCAN+rVV10", "starting_structure": "a calculated one from the Alexandria database"}, "values": {"filled_shells": {"Ba 5p": {"electrons_per_atom": 6.0, "centre_eV": -13.07, "lower_mark_eV": -13.4, "upper_mark_eV": -12.2}, "Th 6d": {"electrons_per_atom": 2.5, "centre_eV": null, "lower_mark_eV": null, "upper_mark_eV": -1.0}, "Th 5f": {"electrons_per_atom": 0.5, "centre_eV": -1.07, "lower_mark_eV": -4.3, "upper_mark_eV": -0.4}, "Hf 5d": {"electrons_per_atom": 2.6, "centre_eV": null, "lower_mark_eV": null, "upper_mark_eV": -1.2}, "As 4s": {"electrons_per_atom": 1.6, "centre_eV": -9.63, "lower_mark_eV": -10.5, "upper_mark_eV": -8.6}, "As 4p": {"electrons_per_atom": 4.2, "centre_eV": -1.68, "lower_mark_eV": -3.1, "upper_mark_eV": -0.6}}, "shares_within_0.3_eV_of_the_valence_band_top_percent": {"As 4p": 72, "Th 5f": 15, "Ba 5d": 4, "Th 6d": 4, "Hf 5d": 1, "the rest": 3}, "shares_within_0.3_eV_of_the_conduction_band_bottom_percent": {"Ba 5d": 43, "Th 6d": 28, "Hf 5d": 13, "As 4p": 10, "Th 5f": 3, "the rest": 4}, "shares_of_the_highest_filled_state_percent": {"As 4p": 77, "Th 5f": 20, "the rest": 2}, "shares_of_the_lowest_empty_state_percent": {"Ba 5d": 49, "Th 6d": 31, "Hf 5d": 14, "As 4p": 2, "the rest": 3}}, "ground_state": {"method": "r²SCAN+rVV10", "program": "our DFT code", "energy_above_hull_meV_per_atom": 27, "magnetic_order": "none"}, "notes_on_the_results": {"notes": ["Part of Th 6d lies far down, among the s bands, which pull its lower mark down to −9.6 eV, and can pull its centre too, which comes out at −2.77 eV, so neither is given as a value.", "Part of Hf 5d lies far down, among the s bands, which pull its lower mark down to −7.6 eV, and can pull its centre too, which comes out at −2.30 eV, so neither is given as a value.", "The highest energy at which Ba 5p holds most of the states is −12.76 eV, and the next band begins 1.95 eV above that.", "These states are calculated without spin–orbit coupling, which would split Ba 5p, Hf 5d, Th 5f and Th 6d, and could mix or swap the make-up of the band edges.", "The remaining notes are on the crystal's structure and ground state.", "In r²SCAN+rVV10, a gap as narrow as this crystal's is often half the real one, or less."]}, "run_times": {"this_property": ["Our DFT code, r²SCAN+rVV10 single point with density of states, 2 runs (12 atoms, 100 k-points, 648-point k-mesh for the density of states): 76 to 86 s each on 16 vCPUs (Intel Xeon).", "Of these, the runs added for the analysis of the shells (methods run: r²SCAN+rVV10) used 20 vCPU-minutes.", "Of these, the runs added for the analysis of the band edges (methods run: r²SCAN+rVV10) used 23 vCPU-minutes.", "A calculation may also rest on runs that weren't added for it."]}}